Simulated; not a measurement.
{"formula": "Y3IrIn3Ge2", "space_group": "P-62m", "property": "plasma frequency and Fermi velocity", "method": {"name": "r²SCAN", "program": "The DFT code and BoltzTraP2 26.3.1", "known_error": "In our tests on 28 metals, its plasma frequencies missed the measured ones by 13% in the median and were mostly too high, most of all in the magnets Fe and FeSn, at 1.7 and 2.6 times the measured."}, "notes": ["BoltzTraP2 interpolated the bands from 96 irreducible k-points. The sums over the Fermi surface are at 300 K, without spin–orbit coupling. The plasma frequency is Drude's, unscreened. All electrons are taken to have one mean free path λ, which isn't calculated. Correlations that make electrons heavier are left out."], "structure": {"cell": {"a": 7.273, "c": 4.321}, "sites": [["Y", "3f", 0.4046, 0, 0], ["Ir", "1a", 0, 0, 0], ["In", "3g", 0.7572, 0, 0.5], ["Ge", "2d", "1/3", "2/3", 0.5]], "relaxed_in": "r²SCAN", "starting_structure": "a calculated one from the Alexandria database"}, "values": {"plasma_frequency_eV": 2.82, "rms_fermi_velocity_1e5_m_per_s": 5.38, "resistivity_times_mean_free_path_1e-16_ohm_m2": 34.1, "lowest_plasma_frequency_eV": 2.66, "highest_plasma_frequency_eV": 3.11, "resistivity_times_mean_free_path_along_best_axis_1e-16_ohm_m2": 24.8, "resistivity_times_mean_free_path_along_worst_axis_1e-16_ohm_m2": 42.0}, "ground_state": {"method": "r²SCAN", "program": "dft", "energy_above_hull_meV_per_atom": 0, "magnetic_order": "none"}, "notes_on_the_results": {"notes": ["The plasma frequency is 2.66 eV in the ab plane and 3.11 along c, with a root mean square of 2.82. On their own k-mesh, these sums have 0.23 states per eV and atom at the Fermi level.", "The resistivity times λ is 42.0 × 10⁻¹⁶ Ω m² in the ab plane and 24.8 along c, with a harmonic mean of 34.1."]}, "run_times": {"this_property": ["r²SCAN single point with band energies, 2 runs (9 atoms, 324 k-points): 27 s (bands at 48 k-points) and 32 s (bands at 96 k-points) on 4 vCPUs (AMD EPYC).", "r²SCAN single point with band energies (9 atoms, 324 k-points, bands at 320 k-points): 19 s on 16 vCPUs (AMD EPYC).", "BoltzTraP2, band interpolation and Boltzmann transport, 2 runs (9 atoms, 5 bands): 5 s (48 irreducible k-points) and 6 s (96 irreducible k-points) on 4 vCPUs (AMD EPYC).", "Together these used 9.7 vCPU-minutes."]}}